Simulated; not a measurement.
{"formula": "Cs2Pu2O7", "space_group": "C2/m", "property": "electric field gradients and quadrupole couplings", "method": {"name": "r²SCAN+U (U = 1 eV on Pu)", "program": "dft", "known_error": "In our tests on 74 crystals, none a known magnet or with a U, 83 quadrupole couplings lay typically 10% from the measured ones, but small ones can be far off, and in four salts with nearly degenerate d orbitals Fe's Mössbauer splittings were mostly 1.6 to 3 times too large."}, "notes": ["The gradients are for atoms at rest. Vzz is the tensor's principal value of largest size. A coupling is the size of eQVzz/h, for the isotope's tabulated quadrupole moment Q (Stone, IAEA, INDC(NDS)-0833, 2021). A site's number counts its element's sites in the structure's order.", "Spin–orbit coupling is left out, which can move the gradients at and beside Pu. In our tests it moved some heavy elements' by next to nothing, and Bi's in Bi₂Se₃ by over half.", "The gradients are those of the magnetic state, whose order, uneven filling of the orbitals or slight distortion can give a site a gradient or an asymmetry that the structure's symmetry forbids. Where it makes a site's atoms differ, the largest is given. An NQR line leaves out the hyperfine field of that order, which would split it.", "The remaining notes are on the crystal's structure and ground state.", "With spin–orbit coupling a gap in r²SCAN+U is usually too narrow, so it needn't be nearer the real one than the gap without.", "r²SCAN+U can choose the wrong magnetic order, or give one to a crystal that really has none."], "caution": "The crystal's structure or ground state is in some doubt; see the notes after the results.", "values": {"sites": {"Cs": {"Vzz_1e21_V_per_m2": 3.68, "asymmetry": 0.23, "isotope": "133Cs", "quadrupole_coupling_size_MHz": 0.305, "highest_NQR_line_MHz": 0.065}, "Pu": {"Vzz_1e21_V_per_m2": null}, "O1": {"Vzz_1e21_V_per_m2": -5.59, "asymmetry": 0.16, "Vzz_axis": "at 88° to its shortest bond (to Pu)", "isotope": "17O", "quadrupole_coupling_size_MHz": 3.46, "highest_NQR_line_MHz": 1.03}, "O2": {"Vzz_1e21_V_per_m2": 4.72, "asymmetry": 0.13, "Vzz_axis": "towards a neighbouring Pu", "isotope": "17O", "quadrupole_coupling_size_MHz": 2.92, "highest_NQR_line_MHz": 0.874}, "O3": {"Vzz_1e21_V_per_m2": 4.76, "asymmetry": 0.12, "Vzz_axis": "towards a neighbouring Pu", "isotope": "17O", "quadrupole_coupling_size_MHz": 2.95, "highest_NQR_line_MHz": 0.881}, "O4": {"Vzz_1e21_V_per_m2": -5.88, "asymmetry": 0.18, "Vzz_axis": "at 88° to its shortest bond (to Pu)", "isotope": "17O", "quadrupole_coupling_size_MHz": 3.64, "highest_NQR_line_MHz": 1.09}}}, "structure": {"cell": {"a": 14.324, "b": 4.4, "c": 7.353, "beta": 114.25}, "sites": [["Cs", "4i", 0.4057, 0, 0.6135], ["Pu", "4i", 0.1505, 0, 0.992], ["O", "2a", 0, 0, 0], ["O", "4i", 0.0926, 0, 0.7221], ["O", "4i", 0.2059, 0, 0.2615], ["O", "4i", 0.3127, 0, 0.0033]], "relaxed_in": "r²SCAN+U (U = 1 eV on Pu)", "starting_structure": "a guess, made by putting other elements into another crystal's structure, and relaxing or resizing it with learned potentials"}, "ground_state": {"method": "r²SCAN+U", "program": "dft", "energy_above_hull_meV_per_atom": 0, "magnetic_order": "antiferromagnetic"}, "notes_on_the_results": {"notes": ["In 10²¹ V/m², Vzz comes out as +109 (asymmetry 0.16) at Pu. That isn't given as a value, since the f shell may be partly filled, and this calculation can't be relied on for which of its orbitals are filled.", "By Löwdin's projections, O1's p orbital along the axis of Vzz holds 1.70 electrons, and the two across it 1.55 each on average; O3's p orbital along the axis of Vzz holds 1.42 electrons, and the two across it 1.55 each on average; O4's p orbital along the axis of Vzz holds 1.70 electrons, and the two across it 1.54 each on average. These counts move charge from anions to cations, so they compare only between sites with like neighbours, and to about 0.03 electron. In our tests an imbalance of under 0.2 electron followed the gradient poorly.", "The remaining notes are on the crystal's structure and ground state.", "The ground state's moments on plutonium are the spins alone, without the orbital moments that spin–orbit coupling brings. The real moments on plutonium, and their order, may be quite different, or they may vanish.", "An order of the f orbitals strains the crystal by up to 0.4% and shifts atoms by up to 0.03 Å, which is averaged out in the structure that is given.", "The electrons with a U may settle in several states, and this is the lowest that a search found in this cell."]}, "run_times": {"this_property": ["r²SCAN+U single point with electric field gradients (22 atoms, 120 k-points, spin-polarised): 1.8 min on 16 vCPUs (Intel Xeon).", "r²SCAN+U single point (22 atoms, 120 k-points, spin-polarised): 2.5 min on 16 vCPUs (Intel Xeon).", "Together these used 68 vCPU-minutes."]}}